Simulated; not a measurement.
{"formula": "Zr3Se", "space_group": "I-4", "property": "Bader charges", "method": {"name": "r²SCAN, with Bader's analysis of the density", "program": "our DFT code", "known_error": "In our tests on over 100 crystals, our DFT code's and VASP's mean charges of an element differed by 0.01 e in the median, and by about 0.3 e at most, in perchlorates, where our DFT code's match a calculation with all the electrons."}, "notes": ["Sites are numbered by element in the order of the structure's list, and are given only where an element's atoms differ by 0.05 e or more.", "A Bader charge is not an oxidation state: in a salt it's usually smaller, and in an alloy it also counts how the atoms share the space.", "Our own script averages the atoms' charges, and gives any maximum of the density on a bond between two like atoms of a non-metal or metalloid to those atoms.", "Electrons between the atoms, as in an electride, count as an atom's unless the density has a maximum there."], "caution": "The crystal's structure or ground state is in some doubt; see the notes after the results.", "structure": {"cell": {"a": 11.101, "c": 5.393}, "sites": [["Zr", "8g", 0.0228, 0.1374, 0.2281], ["Zr", "8g", 0.0844, 0.6041, 0.0242], ["Zr", "8g", 0.1807, 0.7171, 0.5022], ["Se", "8g", 0.0383, 0.2092, 0.7251]], "relaxed_in": "r²SCAN", "starting_structure": "a calculated one from the Alexandria database"}, "values": {"mean_charges_e": {"Zr": 0.56, "Se": -1.67}, "charges_of_unlike_sites_e": {"Zr1": 0.76, "Zr2": 0.49, "Zr3": 0.41}, "mean_basin_volumes_Å3": {"Zr": 19.8, "Se": 23.6}}, "ground_state": {"method": "r²SCAN", "program": "our DFT code", "energy_above_hull_meV_per_atom": 16, "magnetic_order": "none"}, "notes_on_the_results": {"notes": ["The remaining notes are on the crystal's structure and ground state.", "Another structure of this formula, one from Alexandria in space group P4_2/n, lies 11 meV per atom below the crystal."]}, "run_times": {"this_property": ["Our DFT code, r²SCAN single point with Bader charges (16 atoms, 320 k-points): 31 s on 16 vCPUs (AMD EPYC)."]}}